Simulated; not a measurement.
{"formula": "ScTiSnC", "space_group": "P-3m1", "property": "optical response and colour of a metal", "method": {"name": "r²SCAN", "program": "dft", "known_error": "In our tests on 21 metals, its reflectance near 633 nm missed the measured one by 4 percentage points in the median, but by 19 to 28 in copper, TiN and AuAl₂, and in an earlier test by 38 in VN."}, "notes": ["The spectrum is that of independent particles, without local fields or spin–orbit coupling. The free electrons' damping isn't calculated, but taken as 0.1 eV. The transitions between bands are smeared by 0.1 eV, and their lifetimes, which would smooth peaks and dips, are left out.", "A reflectance is a flat surface's at normal incidence, and the colour is that of its mirror reflection in daylight. They and ε are means over polarisations. The film is free-standing and has that mean ε, and the sunlight is AM1.5G. The sphere is far smaller than the wavelength, and a value for a range is a mean over photon energy.", "The lowest plasmon is taken as the first energy at which ε₁ rises through zero with an ε₂ under 2, or under 5 if that zero is sharp. The strongest peak of energy loss can lie far higher. Over 8 eV ε₁ often grazes zero, so the plasmon can be many eV wide, and another zero could have counted. Its energy hasn't been tested against measurement."], "values": {"unscreened_plasma_energy_of_free_electrons_eV": 3.68, "least_unscreened_plasma_energy_over_polarisations_eV": 1.83, "polarisation_of_plasmon_and_onset": "across c", "lowest_plasmon_eV": 14.87, "interband_onset_eV": null, "reflectance_percent": {"450 nm": 44, "550 nm": 52, "633 nm": 52, "650 nm": 54}, "permittivity_at_633_nm": {"ε1": 1.5, "ε2": 18}, "interband_ε2": {"0.5 eV": 35, "0.75 eV": 29, "1 eV": 21, "1.25 eV": 21, "1.5 eV": 23, "2 eV": 18, "3 eV": 14, "5 eV": 11}, "colour_CIELAB": {"L*": 77, "a*": -2, "b*": 7, "C*": 7}, "sunlight_absorbed_by_an_opaque_piece_percent": 47, "daylight_through_a_10_nm_film_percent": 26, "width_of_hyperbolic_range_eV": 0.0, "absorption_of_a_small_sphere_in_water_um2_per_um3": {"400 to 700 nm": 14, "700 to 1350 nm": 4.5}, "mean_interband_ε2_from_800_to_2500_nm": 25}, "structure": {"cell": {"a": 3.267, "c": 14.265}, "sites": [["Sc", "2d", "1/3", "2/3", 0.0857], ["Ti", "2d", "1/3", "2/3", 0.424], ["Sn", "2d", "1/3", "2/3", 0.7372], ["C", "1a", 0, 0, 0], ["C", "1b", 0, 0, 0.5]], "relaxed_in": "r²SCAN", "starting_structure": "a calculated one from the Open Quantum Materials Database"}, "ground_state": {"method": "r²SCAN", "program": "dft", "energy_above_hull_meV_per_atom": 72, "magnetic_order": "none"}, "notes_on_the_results": {"notes": ["The free electrons' plasma energy is 3.68 eV (4.3 across c and 1.8 along c). The plasmon is given for light polarised across c, where the crystal conducts best. That polarisation's ε₁ first rises through zero at 1.09 eV, but with an ε₂ of 24 that is too damped to count as a plasmon. The lowest zero that is sharp, or has little loss, is the plasmon at 14.87 eV.", "Up to 8 eV, the mean ε₂ of the transitions between bands has local peaks of 26 at 1.6 eV and 15 at 4.4 eV. For light polarised across c, the ε₂ of the transitions between bands is already over 1 at 0.3 eV, the lowest energy that is looked at, so no onset is given. A clear window, in which it stays under 1 just above the plasmon, is looked for only where the plasmon lies under 5 eV.", "At 633 nm, by axis, ε is −2.7 + 20i across c and 9.8 + 16i along c. Depending on the polarisation, it reflects 56% across c and 45% along c, a contrast of 11 points.", "The absorption of a small sphere of it in water has no strong, clear peak between 0.5 and 5 eV, but rises to 49 μm² per μm³ by 5 eV. The sphere's plasmon needs ε₁ near −3.5 and a small ε₂.", "From 3.47 eV to 4.58 eV, ε₁ is negative for one polarisation and positive for another, and that is the widest of several such stretches. But to count as hyperbolic it has to be larger in size than ε₂ in both, and no such range is 0.05 eV wide. Within that stretch it comes nearest at 4.38 eV, where ε is −3.2 + 11i across c and 7.0 + 23i along c."]}, "run_times": {"this_property": ["r²SCAN single point with independent-particle optics (8 atoms, 441 k-points, 103 bands, k·p interpolation between the k-points): 83 s on 4 vCPUs (Intel Xeon)."]}}